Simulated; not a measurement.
{"formula": "C13H15N3O2", "space_group": "P2_1/m", "property": "orbital make-up of the electronic states", "method": {"name": "r²SCAN+rVV10, with Löwdin's projections of the states", "program": "our DFT code", "known_error": "In our tests on 61 crystals, our DFT code and VASP agreed within 0.05 eV on a centre and 1 point on a share nine times in ten, but another choice of orbitals often changes a share by 10 to 60% of itself, and typically moves a centre by 0.1 eV, or by 0.3 for an early metal's d and 0.7 for a metal's p."}, "notes": ["Our DFT code projects the states on free atoms' orbitals, made orthogonal by Löwdin's method, and our own script averages over energy, so counts and shares are approximate.", "A shell's centre is the mean energy of the middle 80% of its filled states, over all its element's atoms, and its marks are the means around their 10% and 90% points. Its count includes its share of the bonds, so a formally empty shell has one too.", "Energies are from the valence-band top, and states are counted down to −12 eV. A shell may have gaps between its marks, so its centre is a mean and needn't be a level. Weight in a distant band can pull a mark far out, and the centre too.", "The shares of the highest filled and the lowest empty state are means over any states that are degenerate with them. Those within 0.3 eV can differ, since a flatter band nearby can outweigh that state.", "The rest of the states lies in shells that aren't named, such as most elements' outer s, or in no orbital, as between the atoms."], "caution": "Some of these results are doubtful; see the notes after them.", "structure": {"cell": {"a": 8.341, "b": 6.548, "c": 10.625, "beta": 101.81}, "sites": [["C", "2e", 0.0289, 0.25, 0.3454], ["C", "2e", 0.0464, 0.25, 0.5757], ["C", "2e", 0.12, 0.25, 0.4695], ["C", "2e", 0.177, 0.25, 0.6934], ["C", "2e", 0.3, 0.25, 0.5151], ["C", "2e", 0.7846, 0.25, 0.4364], ["C", "2e", 0.8587, 0.25, 0.3299], ["C", "2e", 0.878, 0.25, 0.5612], ["C", "2e", 0.8971, 0.25, 0.0227], ["C", "4f", 0.3098, 0.5674, 0.1216], ["C", "4f", 0.4866, 0.5641, 0.1932], ["H", "2e", 0.0887, 0.25, 0.2641], ["H", "2e", 0.6526, 0.25, 0.4243], ["H", "2e", 0.7825, 0.25, 0.234], ["H", "2e", 0.8189, 0.25, 0.643], ["H", "2e", 0.9799, 0.25, 0.9542], ["H", "4f", 0.0778, 0.6138, 0.9171], ["H", "4f", 0.2286, 0.5578, 0.1917], ["H", "4f", 0.2859, 0.0665, 0.0589], ["H", "4f", 0.4314, 0.0519, 0.8752], ["H", "4f", 0.4946, 0.5665, 0.7417], ["O", "2e", 0.1649, 0.25, 0.8053], ["O", "2e", 0.4054, 0.25, 0.4521], ["N", "2e", 0.3256, 0.25, 0.6502], ["N", "2e", 0.4818, 0.25, 0.7283], ["N", "2e", 0.7257, 0.25, 0.9577]], "relaxed_in": "r²SCAN+rVV10", "starting_structure": "a measured one from the Crystallography Open Database"}, "values": {"filled_shells": {"C 2p": {"electrons_per_atom": 2.7, "centre_eV": -5.49, "lower_mark_eV": -9.5, "upper_mark_eV": -2.2}, "H 1s": {"electrons_per_atom": 0.7, "centre_eV": -5.72, "lower_mark_eV": -10.5, "upper_mark_eV": -2.4}, "O 2p": {"electrons_per_atom": 4.6, "centre_eV": -4.1, "lower_mark_eV": -7.3, "upper_mark_eV": -1.6}, "N 2p": {"electrons_per_atom": 3.3, "centre_eV": -4.62, "lower_mark_eV": -10.7, "upper_mark_eV": -0.2}}, "shares_within_0.3_eV_of_the_valence_band_top_percent": {"N 2p": 63, "H 1s": 21, "C 2p": 7, "O 2p": 2, "the rest": 8}, "shares_within_0.3_eV_of_the_conduction_band_bottom_percent": {"C 2p": 69, "O 2p": 29, "the rest": 2}, "shares_of_the_highest_filled_state_percent": {"N 2p": 60, "H 1s": 20, "C 2p": 8, "O 2p": 5, "the rest": 7}, "shares_of_the_lowest_empty_state_percent": {"C 2p": 68, "O 2p": 30, "the rest": 2}}, "ground_state": {"method": "r²SCAN+rVV10", "program": "our DFT code", "energy_above_hull_meV_per_atom": 215, "magnetic_order": "none"}, "notes_on_the_results": {"notes": ["What a shell has below the lowest energy that is counted, as in the 2s bands of N, O and F, is left out, so its count can be short. That limit may run through a band here, so the marks and centres of H 1s and N 2p may depend on it.", "The remaining notes are on the crystal's structure and ground state.", "Its volume ends 7% smaller than in the measured structure from which it began. The calculation leaves out thermal and zero-point expansion.", "In our tests on crystals of molecules, so narrow a gap in r²SCAN+rVV10 was typically 25 to 40% narrower than HSE06's, which may itself be too narrow."]}, "run_times": {"this_property": ["Our DFT code, r²SCAN+rVV10 single point with density of states (66 atoms, 36 k-points, 378-point k-mesh for the density of states): 1.8 min on 16 vCPUs (Intel Xeon)."]}}